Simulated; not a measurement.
{"formula": "TiAuIn", "space_group": "F-43m", "property": "infrared spectrum", "method": {"name": "r²SCAN, from the harmonic vibrations at Γ and the Born charges", "program": "dft", "known_error": "In our tests of r²SCAN on 200 measured infrared and Raman lines of 41 crystals, half of the frequencies were within 1.6% and nine in ten within 7%, soft ones worst, but no intensity was compared with a measurement."}, "notes": ["By symmetry, the optical modes are 2T2, seen in both Raman and infrared spectra.", "The lines are at their harmonic, transverse frequencies. Stability away from Γ wasn't calculated. Intensities are areas, averaged over directions and for a mole of the formula as it's written. A relative one has the largest as 100. Only the main shares of the kinetic energy are given.", "The values leave out spin–orbit coupling.", "The remaining notes are on the crystal's structure and ground state.", "In an intermetallic compound, boride, carbide or silicide of a transition metal, the gap in r²SCAN can be too wide as well as too narrow."], "caution": "The crystal's structure or ground state is in some doubt; see the notes after the results.", "structure": {"cell": {"a": 6.29}, "sites": [["Ti", "4a", 0, 0, 0], ["Au", "4c", 0.25, 0.25, 0.25], ["In", "4b", 0.5, 0.5, 0.5]], "relaxed_in": "r²SCAN", "starting_structure": "a calculated one from the Alexandria database"}, "values": {"infrared_active_lines": 2, "strongest_line_cm-1": 198, "its_intensity_km_per_mol": 533, "total_intensity_km_per_mol": 603, "highest_polar_longitudinal_frequency_cm-1": 213, "lines": [{"frequency_cm-1": 165, "symmetry": "T2", "relative_intensity": 13, "raman_active": true, "kinetic_energy": "In 67%, Au 32%"}, {"frequency_cm-1": 198, "symmetry": "T2", "relative_intensity": 100, "raman_active": true, "kinetic_energy": "Ti 85%"}]}, "ground_state": {"method": "r²SCAN", "program": "dft", "energy_above_hull_meV_per_atom": 4, "magnetic_order": "none"}, "notes_on_the_results": {"notes": ["The Born charges, as means over directions and each element's atoms, are 2.60 for Ti, −3.41 for Au and 0.80 for In. A flat surface's strongest phonon polariton, at which the permittivity is −1, lies at 212 cm⁻¹.", "The remaining notes are on the crystal's structure and ground state.", "Learned potentials relaxed some other structures of this formula and put them higher, and DFT didn't calculate them, so one may still be lower."]}, "run_times": {"this_property": ["r²SCAN DFPT Γ-point phonons, permittivity and Born charges with their ground state (3 atoms, 7×7×7 k-mesh, further k-points of its own for the field's response): 21 s on 4 vCPUs (Intel Xeon)."]}}